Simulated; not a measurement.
{"formula": "PtSi3As2", "space_group": "P1", "property": "point defect", "of": {"defect": "interstitial H"}, "method": {"name": "DD-RSH-CAM supercell at one k-point, with the atoms held where r²SCAN left them after a search in PBEsol, and corrected for its size", "program": "VASP 6.6.1, with our DFT code for the band gap and the permittivities, and pydefect 0.10.1 for the correction", "known_error": "Hydrogen's levels were 0.13 eV from measured ones on average in eight semiconductors."}, "notes": ["Charges from +1 to −1 were calculated, in a supercell of 48 atoms whose images lie 10.0 Å apart. There, at one mean-value k-point, away from Γ, VASP relaxed 15 defect structures with PBEsol, and then, with r²SCAN, the best at each charge that the defect held. A relaxation stops, often at its first step in the second functional, once it is predicted to gain under 4 meV more in the first or 8 meV in the second, and that gain is counted. One that runs out of steps may have up to 50 meV left. The size correction (after Kumagai and Oba) uses a static permittivity of 19 to 22 by axis.", "VASP then ran DD-RSH-CAM on three of the defect's structures and on the perfect cell, with the atoms held. Those are the states that were stable in r²SCAN or might become so, and the hybrid hasn't tested any other charge. The valence-band top is the perfect cell's highest level, moved by r²SCAN's step from its k-point to the true top, and the gap of 0.5 eV is DD-RSH-CAM's by our DFT code. These values leave out spin–orbit coupling, which hardly changes the ground state's gap. DD-RSH-CAM's share of exact exchange falls from 100% at short range to 5% at long range, which is the inverse of the crystal's electronic permittivity, and is half way between at 0.4 Å. Where a band edge is made of d levels whose shell isn't full, DD-RSH-CAM's gap can be far too wide: by 1 to 3 eV in the monoxides from MnO to NiO (Liu et al., 2020, J. Phys.: Condens. Matter 32, 015502). In our tests it is 0.7 eV too wide in TiO₂, whose shell is empty, and in LiCoO₂, whose cobalt has no moment, it is 6.5 eV where HSE06 gives 4.2.", "This method can miss carriers that trap themselves on low-spin Co in its oxides, so it may miss one on Pt here, and a shallow level may in truth be deep.", "Only its likeliest places were calculated, so a lower one may have been missed. Only the nearest neighbours are listed, so longer bonds may be left out.", "A shallow level's depth isn't the hybrid's own, since the model takes its mass and permittivity from the study in r²SCAN."], "values": {"host_band_gap_eV": 0.54, "stable_charges": [1, 0], "transition_levels": [{"charges": "+1/0", "above_valence_band_eV": 0.54, "below_conduction_band_eV": 0.0, "kind": "shallow donor"}]}, "structure": {"cell": {"a": 4.981, "b": 5.672, "c": 8.334, "alpha": 91.86, "beta": 93.25, "gamma": 108.06}, "sites": [["Pt", "1a", 0, 0, 0], ["Pt", "1a", 0.1417, 0.277, 0.428], ["Si", "1a", 0.1945, 0.7468, 0.8361], ["Si", "1a", 0.3239, 0.0518, 0.2341], ["Si", "1a", 0.4845, 0.312, 0.6563], ["Si", "1a", 0.7251, 0.6182, 0.102], ["Si", "1a", 0.8125, 0.2491, 0.1872], ["Si", "1a", 0.8188, 0.9044, 0.5021], ["As", "1a", 0.3373, 0.4081, 0.9124], ["As", "1a", 0.4394, 0.6853, 0.3144], ["As", "1a", 0.6402, 0.9866, 0.7515], ["As", "1a", 0.9402, 0.5613, 0.5942]], "relaxed_in": "r²SCAN", "starting_structure": "a calculated one from the Alexandria database"}, "ground_state": {"method": "r²SCAN", "program": "our DFT code", "energy_above_hull_meV_per_atom": 0, "magnetic_order": "none"}, "notes_on_the_results": {"notes": ["As the Fermi level rises through the gap, the defect's charge goes from +1 to 0. (+1/0) is shallow: no deeper state of its electron was found, and a hydrogen-like model with a calculated band mass of 0.24 free-electron masses binds it by under 0.01 eV. No negative state was found to be stable in the gap (though the crossing (+1/−1) lies only 0.11 eV inside the conduction band).", "Counting from the valence-band top, the study from r²SCAN's energies, in HSE06's gap of 0.8 eV, has (+1/0) shallow, under 0.01 eV from the conduction-band bottom by a hydrogen-like model.", "At a charge of +1, it has 1 Si at 1.57 Å and 1 Pt at 1.72 Å.", "The remaining notes are on the crystal's structure and ground state.", "At its size, the gap in r²SCAN is typically 20 to 40% too narrow, by our tests, and can be under half the real one."]}, "run_times": {"this_property": ["Our DFT code, r²SCAN DFPT permittivity and Born charges with their ground state (12 atoms, 120 k-points, further k-points of its own for the field's response): 2.5 min on 16 vCPUs (AMD EPYC).", "Our DFT code, RPA@r²SCAN dielectric matrix at one q-point with its ground state (12 atoms, 4 k-points, 931 empty bands, 150 eV screening cutoff): 73 s on 16 vCPUs (Intel Xeon).", "Our DFT code, DD-RSH-CAM single point (12 atoms, 80 k-points): 6.2 min on 16 vCPUs (Intel Xeon).", "Our DFT code, DD-RSH-CAM's screened stand-in single point with band energies (12 atoms, 80 k-points, bands at 9 k-points): 6.9 min on 16 vCPUs (Intel Xeon).", "Our DFT code, r²SCAN single point (12 atoms, 48 k-points): 9 s on 4 vCPUs (AMD EPYC).", "Our DFT code, HSE06 single point with band energies (12 atoms, 80 k-points, bands at 9 k-points): 7.0 min on 16 vCPUs (Intel Xeon).", "Our DFT code, r²SCAN single point with band energies (12 atoms, 90 k-points, bands at 4 k-points): 41 s on 4 vCPUs (Intel Xeon).", "Our DFT code, r²SCAN DFPT Γ-point phonons, permittivity and Born charges with their ground state (12 atoms, 120 k-points, further k-points of its own for the field's response): 4.0 min on 16 vCPUs (AMD EPYC).", "pydefect, finite-size charge corrections, 17 runs: 2 to 3 s each on 4 vCPUs (AMD EPYC), summing to 36 s.", "Its runs, timed or not, include those on the perfect crystal, and the semilocal search for the defect's structures."]}}